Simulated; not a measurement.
{"series": "Responses to fields and strains: ZrO2 with 2 Er on cation sites and 1 anion vacancy, in a cell of 32 formula units, as a (111) film", "what_changes": "the strain", "about": "These values are gathered from the members' own records, and the series may have further members that aren't given here. A pair of members is compared in the methods that have both. The methods disagree on it if two put it in opposite orders, each by more than any stated margin, and it's otherwise too close to tell if one is within that margin. Signs are counted likewise. A percentage is null where the mean size is within the margin. Agreement between methods doesn't show that they're right.", "quantities": [{"quantity": "the polar phase's static permittivity normal to the film", "methods_and_checks": ["DFT, for one domain at 0 K, from structures that the learned potential PET-MAD proposed. Each functional has its own relaxations. Against measurements, the static permittivity of stress-free cells in r²SCAN+rVV10 had errors of −31 to +145% (8 values) in HfO2 and its alloys and −11 to +27% (6 values) in ZrO2 and its alloys."], "members": [{"member": "-2%", "r²SCAN+rVV10": 24.8, "r²SCAN": 25.5, "PBEsol": 26.1, "LDA": 24.6}, {"member": "0%", "r²SCAN+rVV10": 24.9, "r²SCAN": 25.7, "PBEsol": 26.2, "LDA": 24.8}, {"member": "2%", "r²SCAN+rVV10": 28.1, "r²SCAN": 29.3, "PBEsol": 29.7, "LDA": 27.9}], "agreement": {"margin": 0.3, "all methods": {"on_each_member's_sign": {"agree": 3, "disagree": 0}, "on_each_pair's_order": {"agree": 2, "disagree": 0, "too_close_to_tell": 1}}, "r²SCAN against r²SCAN+rVV10": {"on_each_member's_sign": {"agree": 3, "disagree": 0}, "on_each_pair's_order": {"agree": 2, "disagree": 0, "too_close_to_tell": 1}, "mean_difference": 0.9, "mean_absolute_difference_as_percent_of_the_mean_size": 3.5, "mean_absolute_difference_in_changes_between_members_as_percent_of_their_mean_size": 15.2}, "PBEsol against r²SCAN+rVV10": {"on_each_member's_sign": {"agree": 3, "disagree": 0}, "on_each_pair's_order": {"agree": 2, "disagree": 0, "too_close_to_tell": 1}, "mean_difference": 1.4, "mean_absolute_difference_as_percent_of_the_mean_size": 5.4, "mean_absolute_difference_in_changes_between_members_as_percent_of_their_mean_size": 9.1}, "LDA against r²SCAN+rVV10": {"on_each_member's_sign": {"agree": 3, "disagree": 0}, "on_each_pair's_order": {"agree": 2, "disagree": 0, "too_close_to_tell": 1}, "mean_difference": -0.167, "mean_absolute_difference_as_percent_of_the_mean_size": 0.6, "mean_absolute_difference_in_changes_between_members_as_percent_of_their_mean_size": 3.0}}}, {"quantity": "the polar phase's e33, in C/m²", "methods_and_checks": ["DFT, for one domain at 0 K, from structures that the learned potential PET-MAD proposed. Each functional has its own relaxations. Signs are for an axis along the polarisation, as counted from the fluorite structure. This quantity wasn't checked against measurements in HfO2 or ZrO2."], "members": [{"member": "-2%", "r²SCAN+rVV10": -2.04, "r²SCAN": -1.7, "PBEsol": -1.88, "LDA": -2.32}, {"member": "0%", "r²SCAN+rVV10": -1.43, "r²SCAN": -1.21, "PBEsol": -1.3, "LDA": -1.53}, {"member": "2%", "r²SCAN+rVV10": -1.39, "r²SCAN": -1.39, "PBEsol": -1.28, "LDA": -1.28}], "agreement": {"margin": 0.015, "all methods": {"on_each_member's_sign": {"agree": 3, "disagree": 0}, "on_each_pair's_order": {"agree": 2, "disagree": 1}}, "r²SCAN against r²SCAN+rVV10": {"on_each_member's_sign": {"agree": 3, "disagree": 0}, "on_each_pair's_order": {"agree": 2, "disagree": 1}, "mean_difference": 0.187, "mean_absolute_difference_as_percent_of_the_mean_size": 11.5, "mean_absolute_difference_in_changes_between_members_as_percent_of_their_mean_size": 52.3}, "PBEsol against r²SCAN+rVV10": {"on_each_member's_sign": {"agree": 3, "disagree": 0}, "on_each_pair's_order": {"agree": 3, "disagree": 0}, "mean_difference": 0.133, "mean_absolute_difference_as_percent_of_the_mean_size": 8.2, "mean_absolute_difference_in_changes_between_members_as_percent_of_their_mean_size": 7.7}, "LDA against r²SCAN+rVV10": {"on_each_member's_sign": {"agree": 3, "disagree": 0}, "on_each_pair's_order": {"agree": 3, "disagree": 0}, "mean_difference": -0.09, "mean_absolute_difference_as_percent_of_the_mean_size": 10.1, "mean_absolute_difference_in_changes_between_members_as_percent_of_their_mean_size": 60.0}}}, {"quantity": "the polar phase's d33 with its plane clamped, in pm/V", "methods_and_checks": ["DFT, for one domain at 0 K, from structures that the learned potential PET-MAD proposed. Each functional has its own relaxations. Signs are for an axis along the polarisation, as counted from the fluorite structure. This quantity wasn't checked against measurements in HfO2 or ZrO2."], "members": [{"member": "-2%", "r²SCAN+rVV10": -3.78, "r²SCAN": -3.89, "PBEsol": -3.57, "LDA": -3.36}, {"member": "0%", "r²SCAN+rVV10": -1.78, "r²SCAN": -1.84, "PBEsol": -1.55, "LDA": -1.16}, {"member": "2%", "r²SCAN+rVV10": 1.15, "r²SCAN": 1.24, "PBEsol": 1.75, "LDA": 2.05}], "agreement": {"margin": 0.05, "all methods": {"on_each_member's_sign": {"agree": 3, "disagree": 0}, "on_each_pair's_order": {"agree": 3, "disagree": 0}}, "r²SCAN against r²SCAN+rVV10": {"on_each_member's_sign": {"agree": 3, "disagree": 0}, "on_each_pair's_order": {"agree": 3, "disagree": 0}, "mean_difference": -0.0267, "mean_absolute_difference_as_percent_of_the_mean_size": 3.9, "mean_absolute_difference_in_changes_between_members_as_percent_of_their_mean_size": 4.1}, "PBEsol against r²SCAN+rVV10": {"on_each_member's_sign": {"agree": 3, "disagree": 0}, "on_each_pair's_order": {"agree": 3, "disagree": 0}, "mean_difference": 0.347, "mean_absolute_difference_as_percent_of_the_mean_size": 15.5, "mean_absolute_difference_in_changes_between_members_as_percent_of_their_mean_size": 7.9}, "LDA against r²SCAN+rVV10": {"on_each_member's_sign": {"agree": 3, "disagree": 0}, "on_each_pair's_order": {"agree": 3, "disagree": 0}, "mean_difference": 0.647, "mean_absolute_difference_as_percent_of_the_mean_size": 28.9, "mean_absolute_difference_in_changes_between_members_as_percent_of_their_mean_size": 9.7}}}, {"quantity": "the tetragonal phase's static permittivity normal to the film, with its fourfold axis at about 55° to the film's normal", "methods_and_checks": ["DFT, for one domain at 0 K, from structures that the learned potential PET-MAD proposed. Each functional has its own relaxations. Against measurements, the static permittivity of stress-free cells in r²SCAN+rVV10 had errors of −31 to +145% (8 values) in HfO2 and its alloys and −11 to +27% (6 values) in ZrO2 and its alloys."], "members": [{"member": "-2%", "note": "In r²SCAN the tetragonal cell has distorted with the cell's own period, and only 76% of the Hf and Zr that could have eight bonds keep them. That can halve its permittivity. The other methods are in a less distorted form.", "r²SCAN+rVV10": 43.3, "r²SCAN": 50.9, "PBEsol": 44.7, "LDA": 42.5}, {"member": "0%", "r²SCAN+rVV10": 39.6, "r²SCAN": 43.4, "PBEsol": 41.3, "LDA": 34.5}, {"member": "2%", "note": "In every method the tetragonal cell has distorted with the cell's own period, and only 50 to 57% of the Hf and Zr that could have eight bonds keep them. That can halve its permittivity.", "r²SCAN+rVV10": 27.2, "r²SCAN": 28.3, "PBEsol": 28.5, "LDA": 26.3}], "agreement": {"margin": 0.4, "all methods": {"on_each_member's_sign": {"agree": 3, "disagree": 0}, "on_each_pair's_order": {"agree": 3, "disagree": 0}}, "r²SCAN against r²SCAN+rVV10": {"on_each_member's_sign": {"agree": 3, "disagree": 0}, "on_each_pair's_order": {"agree": 3, "disagree": 0}, "mean_difference": 4.17, "mean_absolute_difference_as_percent_of_the_mean_size": 11.4, "mean_absolute_difference_in_changes_between_members_as_percent_of_their_mean_size": 40.4}, "PBEsol against r²SCAN+rVV10": {"on_each_member's_sign": {"agree": 3, "disagree": 0}, "on_each_pair's_order": {"agree": 3, "disagree": 0}, "mean_difference": 1.47, "mean_absolute_difference_as_percent_of_the_mean_size": 4.0, "mean_absolute_difference_in_changes_between_members_as_percent_of_their_mean_size": 2.5}, "LDA against r²SCAN+rVV10": {"on_each_member's_sign": {"agree": 3, "disagree": 0}, "on_each_pair's_order": {"agree": 3, "disagree": 0}, "mean_difference": -2.27, "mean_absolute_difference_as_percent_of_the_mean_size": 6.2, "mean_absolute_difference_in_changes_between_members_as_percent_of_their_mean_size": 26.7}}}]}